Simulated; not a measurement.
{"material": "amorphous SiO₂/largely crystalline HfO₂ with an oxide layer of Ti, at 10.9×10¹⁴ cations/cm²", "family": "thinner and thicker dipole layers between amorphous silica and largely crystalline hafnia", "design": {"dopant": "Ti", "codopant": null, "share": 50, "cations": 12}, "added_cations_1e14_per_cm2": {"Ti": 10.88}, "method": "Learned potentials made this structure. NEP89 quenched the two films, and PET-MAD relaxed them, and then, with every mass set to 25 u, melted the middle of the stack at 5000 K, held it at 3200 K for 4.5 ps, cooled it to 1400 K in 9 ps and then to 100 K, and relaxed it. r²SCAN at 500 eV (PAW, Γ point, dipole correction) then relaxed it for up to 12 steps, towards 0.12 eV/Å. Atoms tagged 0 stayed where the potentials put them, and those tagged 2 moved as one body. The undoped stacks' and crystalline oxides' values were calculated beforehand in the DFT code, with the same PAW files. A threshold shift is the vacuum step of a blank, which is the same stack with a layer of HfO₂, less this stack's. The blank's layer has as many cations as this one. What HSE06 adds to the blank is taken from a blank with eight. No cell was tested for whether bonds still join the silica to the hafnia.", "check_against_measurements": "At this dose the method failed its check. With La, Al and Y, mean shifts from the blank were 0.37 V off, where predicting no shift gives 0.29, though the three came out in the measured order. From the stack with no layer, which wasn't the check's zero, they were 0.20 V off. The measured values were interpolated or scaled from other doses, and the other elements and quantities are unchecked at this one. Measured with Ti alone, in other stacks: about +0.25 V for 1 nm of its oxide (Maeng et al., Applied Physics Letters 96, 082905, 2010).", "limits": "There is no silicon channel, gate metal or fixed charge, and the layer was put at the interface by hand. The potentials have no explicit long-range electrostatics. PET-MAD's energies favour large dipoles more than r²SCAN's do, so it probably exaggerates differences between layers. The slab's free faces can set its gap. The melt's height is fixed by an assumed volume for each oxide, which the added thickness mostly repeats.", "note": "This is one small glass. Its step scatters from glass to glass by 0.6 to 1.2 V, depending on the layer, so only the mean of many is a prediction. A state's shares are as the DFT code divides it among the atoms, and another division would give other shares.", "zero_of_the_shifts": "The blank only adds HfO₂ to HfO₂, which should shift nothing, yet its vacuum step lies 0.41 ± 0.05 V from that of the stack with no layer, for an unknown cause. So the zero of these shifts is unsure by about that much, and those from the blank were mostly more negative than the measured ones. This layer's mean shift is negative from the blank and positive from the stack with no layer, so the calculation doesn't show which way it moves a threshold.", "threshold_shift_of_all_cells_V": {"mean": -0.198, "standard_error": 0.073, "cells": 126, "mean_from_the_stack_with_no_layer": 0.211}, "r2SCAN": {"vacuum_step_hafnia_less_silica_eV": -1.113, "slab_gap_eV": 2.744, "highest_filled_state_shares": {"O": 0.95, "Si": 0.0, "Hf": 0.05, "Ti": 0.0}, "lowest_empty_state_shares": {"O": 0.18, "Si": 0.01, "Hf": 0.01, "Ti": 0.8}, "threshold_shift_V": -0.809, "largest_force_left_eV_per_angstrom": 0.101, "dopants": {"Ti": {"effective_coordination_number": 4.49, "oxygen_bond_angstrom": 1.882, "share_of_its_oxygens_on_Si": 0.33, "share_of_its_oxygens_on_Hf": 0.57}}, "Si_O_Si_bridges": 41, "oxygens_on_one_Si": 14, "O_O_bonds": 0}, "structure_from_the_learned_potentials": {"cell_angstrom": [10.5, 10.5, 30.0], "elements": "O O O O O O Si O Si Si Si O O O O O Si Si Si O O O O O O Si Si Si O O O Si O O O O Si O O O O Si O O O O Si Si O O Si Si O O Si O O O O O Si Si Si Si O O O Si O O O Si O O Hf O O Hf Hf Hf O O O Hf O O O O Hf O O O Hf O O Hf O O O O Hf O Hf O O Hf O O O O O O Hf Hf Hf O Hf Hf O O O Hf Hf O Hf O O O Hf O Hf O O O O O O O O Hf Hf O O Hf Ti Ti Ti O Ti O O Ti O O O O Ti O O O O Ti Ti O O O Ti O Ti Ti O O O Ti O O O O O O", "tags": "010001100100101110101101100111011110100001101111011100001100000110101010222211121121122122122121222111221222211122111111122211121211212121222211111111111111111111111111111111111111", "positions_angstrom": [[2.609, 7.785, 8.172], [2.855, 5.894, 11.92], [5.663, 5.964, 8.389], [4.306, 8.141, 6.223], [8.296, 1.01, 6.06], [9.067, 7.289, 11.755], [8.529, 3.484, 11.102], [8.242, 5.737, 7.384], [5.286, 4.387, 8.322], [2.903, 2.824, 13.023], [10.488, 8.053, 6.337], [6.395, 3.799, 7.313], [3.219, 2.822, 11.43], [2.153, 3.563, 5.603], [6.456, 7.244, 11.662], [1.172, 9.699, 9.471], [1.732, 8.011, 14.733], [8.825, 5.439, 5.897], [1.264, 8.123, 9.03], [3.838, 4.085, 7.66], [6.93, 10.193, 10.125], [0.358, 5.516, 12.37], [0.274, 1.742, 5.893], [5.236, 3.748, 9.805], [7.75, 0.034, 12.585], [6.728, 1.001, 6.39], [0.624, 3.317, 6.138], [7.485, 10.492, 14.179], [7.892, 6.962, 9.55], [0.043, 9.986, 17.519], [6.477, 1.127, 8.018], [5.736, 0.26, 9.162], [7.764, 4.917, 11.262], [9.542, 0.234, 10.648], [5.62, 2.739, 12.238], [6.797, 8.0, 7.408], [0.546, 3.442, 9.298], [1.538, 8.068, 5.82], [9.853, 0.628, 8.088], [2.889, 5.972, 6.148], [6.051, 10.086, 5.966], [1.422, 5.775, 11.146], [0.951, 1.892, 9.654], [4.785, 4.361, 5.244], [4.786, 1.18, 10.098], [1.445, 4.548, 10.079], [4.75, 2.616, 10.867], [0.154, 0.471, 9.481], [9.567, 6.902, 5.599], [9.539, 3.671, 9.856], [7.992, 0.513, 11.046], [7.799, 6.551, 11.08], [9.976, 4.324, 5.568], [4.895, 9.647, 8.288], [7.15, 6.618, 8.201], [6.222, 2.207, 5.406], [1.184, 7.165, 10.335], [6.885, 4.138, 14.395], [7.487, 4.775, 5.134], [0.604, 3.731, 7.692], [3.409, 4.463, 6.126], [5.507, 8.925, 6.97], [6.265, 3.812, 5.692], [3.406, 5.781, 13.439], [6.418, 1.17, 14.614], [0.049, 7.833, 7.989], [0.194, 7.924, 14.232], [2.859, 7.511, 6.588], [7.812, 6.863, 13.944], [9.984, 9.557, 5.988], [7.706, 2.109, 10.794], [9.77, 0.587, 6.481], [8.859, 3.597, 22.852], [1.866, 8.848, 22.858], [7.109, 10.261, 23.337], [3.609, 1.202, 24.866], [8.901, 4.4, 19.262], [8.66, 8.868, 20.784], [5.204, 1.219, 16.735], [5.361, 2.349, 24.44], [8.92, 0.113, 14.916], [4.363, 9.993, 15.809], [3.614, 8.893, 24.817], [9.852, 3.828, 17.456], [9.672, 2.698, 15.425], [1.862, 6.126, 23.049], [7.112, 6.452, 24.861], [9.537, 5.222, 14.558], [7.11, 5.011, 23.336], [1.861, 3.598, 22.854], [5.665, 2.106, 18.484], [5.364, 3.595, 22.853], [3.61, 10.261, 23.34], [9.704, 1.956, 20.77], [8.86, 8.846, 22.855], [6.721, 8.616, 16.83], [0.112, 6.452, 24.863], [5.359, 0.874, 23.051], [7.111, 1.203, 24.862], [7.068, 7.523, 20.888], [2.692, 3.203, 17.803], [1.857, 8.495, 16.299], [8.86, 2.349, 24.437], [3.612, 3.644, 24.811], [3.701, 4.747, 21.294], [1.863, 7.597, 24.441], [1.861, 0.876, 23.05], [0.11, 1.204, 24.864], [3.613, 6.45, 24.862], [0.123, 9.808, 21.052], [7.04, 2.382, 20.609], [1.03, 2.721, 19.108], [0.111, 10.263, 23.34], [3.611, 5.011, 23.335], [0.02, 0.831, 19.349], [1.899, 10.46, 19.084], [5.247, 8.643, 20.735], [2.138, 9.049, 20.636], [3.5, 2.894, 19.725], [9.152, 7.418, 19.376], [3.561, 7.666, 20.471], [5.362, 7.598, 24.437], [1.861, 2.349, 24.439], [0.11, 8.894, 24.815], [6.868, 0.708, 19.358], [3.798, 7.295, 17.714], [8.695, 10.249, 19.313], [8.861, 0.873, 23.049], [1.91, 3.938, 20.703], [5.359, 8.846, 22.852], [5.303, 3.586, 20.429], [6.407, 7.318, 18.376], [5.362, 6.123, 23.047], [6.12, 6.582, 16.008], [7.108, 8.894, 24.812], [9.438, 1.843, 17.784], [7.111, 3.645, 24.813], [3.776, 4.784, 17.186], [0.108, 3.645, 24.81], [0.111, 5.013, 23.336], [8.862, 7.598, 24.44], [8.862, 6.125, 23.049], [8.272, 4.959, 16.862], [7.518, 6.013, 19.552], [8.794, 3.457, 20.909], [10.236, 3.619, 13.917], [5.041, 6.024, 17.512], [0.35, 6.452, 17.223], [3.921, 10.181, 14.042], [3.666, 4.158, 13.703], [3.2, 1.293, 17.28], [9.681, 6.715, 13.357], [2.447, 9.164, 13.848], [5.485, 9.786, 19.138], [4.904, 2.876, 15.753], [1.164, 3.829, 16.715], [2.08, 6.612, 18.059], [9.209, 3.139, 12.544], [6.862, 9.075, 14.734], [7.037, 10.09, 21.216], [1.362, 2.943, 13.412], [6.082, 7.74, 13.332], [5.656, 2.872, 14.099], [3.648, 1.524, 13.684], [7.182, 4.838, 21.2], [4.822, 6.505, 13.64], [9.929, 0.917, 16.144], [6.907, 0.104, 17.195], [1.993, 10.239, 17.106], [10.083, 7.966, 17.825], [1.204, 0.738, 15.794], [1.274, 7.941, 19.021], [5.044, 9.274, 12.999], [7.598, 5.524, 15.288], [0.045, 4.578, 21.274], [5.754, 4.982, 19.038], [1.996, 5.188, 19.126], [3.715, 10.098, 21.264], [2.402, 6.526, 14.498], [8.583, 8.146, 16.808]]}, "structure_after_r2SCAN": {"cell_angstrom": [10.5, 10.5, 30.0], "elements": "O O O O O O Si O Si Si Si O O O O O Si Si Si O O O O O O Si Si Si O O O Si O O O O Si O O O O Si O O O O Si Si O O Si Si O O Si O O O O O Si Si Si Si O O O Si O O O Si O O Hf O O Hf Hf Hf O O O Hf O O O O Hf O O O Hf O O Hf O O O O Hf O Hf O O Hf O O O O O O Hf Hf Hf O Hf Hf O O O Hf Hf O Hf O O O Hf O Hf O O O O O O O O Hf Hf O O Hf Ti Ti Ti O Ti O O Ti O O O O Ti O O O O Ti Ti O O O Ti O Ti Ti O O O Ti O O O O O O", "tags": "010001100100101110101101100111011110100001101111011100001100000110101010222211121121122122122121222111221222211122111111122211121211212121222211111111111111111111111111111111111111", "positions_angstrom": [[2.609, 7.785, 8.172], [2.935, 5.842, 11.879], [5.663, 5.964, 8.389], [4.306, 8.141, 6.223], [8.296, 1.01, 6.06], [9.17, 7.242, 11.666], [8.517, 3.512, 11.036], [8.242, 5.737, 7.384], [5.286, 4.387, 8.322], [2.972, 2.757, 12.922], [10.488, 8.053, 6.337], [6.395, 3.799, 7.313], [3.305, 2.825, 11.347], [2.153, 3.563, 5.603], [6.54, 7.305, 11.693], [1.168, 9.68, 9.48], [1.802, 7.868, 14.674], [8.825, 5.439, 5.897], [1.265, 8.107, 9.034], [3.838, 4.085, 7.66], [6.982, 10.19, 10.11], [0.435, 5.392, 12.322], [0.274, 1.742, 5.893], [5.306, 3.741, 9.799], [7.821, 0.29, 12.551], [6.728, 1.001, 6.39], [0.624, 3.317, 6.138], [7.7, 10.623, 14.141], [7.89, 6.995, 9.535], [0.478, 10.1, 17.388], [6.477, 1.127, 8.018], [5.766, 0.241, 9.161], [7.749, 4.937, 11.213], [9.572, 0.294, 10.637], [5.677, 2.721, 12.277], [6.797, 8.0, 7.408], [0.587, 3.437, 9.287], [1.538, 8.068, 5.82], [9.853, 0.628, 8.088], [2.889, 5.972, 6.148], [6.051, 10.086, 5.966], [1.507, 5.726, 11.104], [0.984, 1.887, 9.632], [4.785, 4.361, 5.244], [4.85, 1.16, 10.122], [1.539, 4.522, 10.025], [4.856, 2.608, 10.87], [0.178, 0.474, 9.466], [9.567, 6.902, 5.599], [9.599, 3.726, 9.86], [8.019, 0.597, 10.98], [7.834, 6.569, 11.059], [9.976, 4.324, 5.568], [4.895, 9.647, 8.288], [7.15, 6.618, 8.201], [6.222, 2.207, 5.406], [1.226, 7.129, 10.33], [6.832, 4.013, 14.532], [7.487, 4.775, 5.134], [0.604, 3.731, 7.692], [3.409, 4.463, 6.126], [5.507, 8.925, 6.97], [6.265, 3.812, 5.692], [3.486, 5.7, 13.398], [6.488, 1.138, 14.679], [0.049, 7.833, 7.989], [0.284, 7.866, 14.111], [2.859, 7.511, 6.588], [7.933, 6.759, 13.843], [9.984, 9.557, 5.988], [7.69, 2.168, 10.631], [9.77, 0.587, 6.481], [9.331, 3.671, 22.735], [2.338, 8.922, 22.742], [7.582, 10.335, 23.22], [4.082, 1.276, 24.749], [9.41, 4.491, 19.051], [9.123, 8.963, 20.627], [5.581, 0.971, 16.727], [5.833, 2.423, 24.323], [9.119, 0.357, 14.892], [4.208, 9.911, 15.742], [4.087, 8.967, 24.7], [10.243, 4.057, 17.174], [10.042, 2.856, 15.333], [2.335, 6.2, 22.932], [7.584, 6.526, 24.744], [9.651, 5.192, 14.497], [7.583, 5.085, 23.218], [2.334, 3.672, 22.737], [6.556, 2.146, 17.898], [5.836, 3.669, 22.736], [4.083, 10.335, 23.223], [10.001, 2.028, 20.482], [9.333, 8.92, 22.738], [7.522, 8.445, 16.483], [0.585, 6.526, 24.746], [5.832, 0.948, 22.934], [7.584, 1.277, 24.744], [7.514, 7.65, 20.644], [3.345, 3.17, 17.632], [1.918, 8.292, 16.248], [9.332, 2.423, 24.32], [4.085, 3.718, 24.694], [4.114, 4.82, 21.199], [2.336, 7.671, 24.324], [2.334, 0.95, 22.934], [0.583, 1.278, 24.747], [4.085, 6.524, 24.745], [0.59, 9.865, 20.92], [7.33, 2.508, 20.478], [1.85, 2.394, 19.265], [0.584, 10.337, 23.222], [4.084, 5.085, 23.218], [0.551, 0.806, 19.218], [2.33, 10.174, 18.912], [5.735, 8.9, 20.602], [2.622, 8.932, 20.502], [4.298, 3.056, 19.469], [9.646, 7.519, 19.192], [4.184, 7.73, 20.37], [5.834, 7.672, 24.32], [2.334, 2.423, 24.322], [0.583, 8.968, 24.698], [7.41, 0.923, 19.247], [4.164, 7.432, 17.67], [9.136, 10.316, 19.152], [9.333, 0.947, 22.932], [2.433, 3.814, 20.586], [5.832, 8.92, 22.735], [5.817, 3.878, 20.46], [6.921, 7.465, 18.129], [5.834, 6.197, 22.93], [6.392, 6.709, 15.79], [7.581, 8.968, 24.694], [10.058, 1.99, 17.666], [7.584, 3.719, 24.696], [4.091, 5.039, 17.07], [0.581, 3.719, 24.693], [0.583, 5.087, 23.219], [9.334, 7.672, 24.323], [9.334, 6.199, 22.932], [8.447, 5.159, 16.821], [7.999, 6.128, 19.326], [9.373, 3.624, 20.756], [10.359, 3.643, 13.691], [5.443, 6.261, 17.442], [0.709, 6.133, 17.18], [3.895, 10.106, 13.978], [3.7, 4.071, 13.677], [3.64, 1.135, 17.429], [9.77, 6.671, 13.268], [2.526, 8.97, 13.736], [5.844, 10.231, 19.12], [4.759, 2.7, 15.83], [1.642, 3.681, 16.807], [2.578, 6.325, 17.827], [9.155, 3.12, 12.487], [7.222, 9.097, 14.502], [7.544, 10.192, 21.117], [1.409, 2.833, 13.197], [6.169, 7.699, 13.388], [5.569, 2.791, 14.176], [3.719, 1.471, 13.581], [7.729, 4.977, 21.04], [4.888, 6.426, 13.61], [10.392, 1.012, 16.066], [7.225, -0.228, 16.983], [2.48, 10.219, 16.956], [10.735, 7.861, 17.674], [1.654, 0.779, 15.646], [1.806, 7.663, 18.911], [5.152, 9.227, 13.082], [7.753, 5.412, 15.189], [0.558, 4.569, 21.122], [6.185, 5.205, 18.932], [2.461, 5.018, 19.013], [4.082, 10.147, 21.156], [2.434, 6.364, 14.459], [9.388, 8.052, 16.488]]}, "run_times": ["melt and quench of 2 cells with the learned potential PET-MAD, 64 runs (180 atoms): 2,387 to 5,662 s each on 4 vCPUs (AMD EPYC, Intel Xeon).", "r²SCAN relaxation, 128 runs (180 atoms): 97 to 650 s each on 16 vCPUs (AMD EPYC, Intel Xeon).", "HSE06 single point, 4 runs (180 atoms): 464 to 600 s each on 16 vCPUs (AMD EPYC)."]}